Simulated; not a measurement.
{"formula": "Ba2Mo2F11", "space_group": "P3_2", "property": "band gap", "method": {"name": "HSE06, without phonons or spin–orbit coupling", "program": "dft", "known_error": "In our one test on a magnet of a 4d or 5d metal HSE06's gap was about 2 eV wider than the measured one, and in 44 magnetic insulators of 3d metals it missed by 0.7 eV on average."}, "notes": ["The least direct gap is taken within one spin.", "An atomic sphere holds only a third to three quarters of a 4d or 5d ion's spin.", "The remaining notes are on the crystal's structure and ground state.", "The gap in r²SCAN+U may be too narrow, but a U on Mo or W can also open a gap in a crystal that is really a metal.", "r²SCAN+U can choose the wrong magnetic order, or give one to a crystal that really has none."], "caution": "The crystal's structure or ground state is in some doubt; see the notes after the results.", "values": {"band_gap_eV": 1.62, "gap_type": "indirect, but nearly direct", "valence_top_at": "A", "conduction_bottom_at": "L", "least_direct_gap_eV": 1.63, "least_direct_gap_at": "L", "sizes_of_the_largest_moments_within_atomic_spheres_μB": {"Mo": 1.63}}, "structure": {"cell": {"a": 7.46, "c": 15.318}, "sites": [["Ba", "3a", 0.208, 0.2305, 0], ["Ba", "3a", 0.1409, 0.6434, 0.8142], ["Mo", "3a", 0.0514, 0.2731, 0.2346], ["Mo", "3a", 0.4895, 0.3065, 0.7493], ["F", "3a", 0.0206, 0.3403, 0.9045], ["F", "3a", -0.0169, 0.3877, 0.4118], ["F", "3a", 0.0934, 0.7462, 0.0698], ["F", "3a", 0.0764, 0.115, 0.5369], ["F", "3a", 0.2188, 0.5812, 0.269], ["F", "3a", 0.0385, 0.6979, 0.4989], ["F", "3a", 0.1447, 0.1904, 0.3441], ["F", "3a", 0.4734, 0.2818, 0.8743], ["F", "3a", 0.3781, 0.0222, 0.4425], ["F", "3a", 0.4374, 0.2572, 0.6174], ["F", "3a", 0.5932, 0.2301, 0.0609]], "relaxed_in": "r²SCAN+U (U = 2.7 eV on Mo)", "starting_structure": "a calculated one from the Materials Project"}, "ground_state": {"method": "r²SCAN+U", "program": "dft", "energy_above_hull_meV_per_atom": 105, "band_gap_eV": 1.53, "magnetic_order": "ferromagnetic", "kind_of_order_is_decided_in_this_method": false}, "notes_on_the_results": {"notes": ["Both edges belong to the majority spin.", "The remaining notes are on the crystal's structure and ground state.", "The crystal's relaxation moved far from the starting structure.", "Another structure of this formula, one from the Materials Project in space group P3_2 too but with its atoms arranged differently, lies 29 meV per atom below the crystal.", "The magnetic order is undecided, since the lowest states are too close to rank with confidence."]}, "run_times": {"this_property": ["HSE06 single point with band energies, 2 runs (45 atoms, 9 k-points, bands at 3 k-points, spin-polarised): 2.2 to 3.6 min each on 32 vCPUs (Intel Xeon).", "PBEsol+U single point, 2 runs (45 atoms, 4 k-points, spin-polarised): 19 to 25 s each on 4 vCPUs (Intel Xeon).", "PBEsol+U search for the lowest filling of the orbitals (45 atoms, 4 k-points, spin-polarised, light settings): 7.2 min on 4 vCPUs (Intel Xeon).", "Together these used 3.6 vCPU-hours."]}}